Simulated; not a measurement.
{"formula": "RbKZn2As2", "space_group": "P-3m1", "property": "Bader charges", "method": {"name": "r²SCAN+rVV10, with Bader's analysis of the density", "program": "our DFT code", "known_error": "In our tests on over 100 crystals, our DFT code's and VASP's mean charges of an element differed by 0.01 e in the median, and by about 0.3 e at most, in perchlorates, where our DFT code's match a calculation with all the electrons."}, "notes": ["A Bader charge is not an oxidation state: in a salt it's usually smaller, and in an alloy it also counts how the atoms share the space.", "Our own script averages the atoms' charges, and gives any maximum of the density on a bond between two like atoms of a non-metal or metalloid to those atoms."], "caution": "The crystal's structure or ground state is in some doubt; see the notes after the results.", "values": {"mean_charges_e": {"Rb": 0.74, "K": 0.76, "Zn": 0.37, "As": -1.12}, "mean_basin_volumes_Å3": {"Rb": 28.4, "K": 21.6, "Zn": 19.8, "As": 35.4}}, "structure": {"cell": {"a": 4.207, "c": 10.465}, "sites": [["Rb", "1a", 0, 0, 0], ["K", "1b", 0, 0, 0.5], ["Zn", "2d", "1/3", "2/3", 0.2596], ["As", "2d", "1/3", "2/3", 0.7414]], "relaxed_in": "r²SCAN+rVV10", "starting_structure": "a calculated one from the Open Quantum Materials Database"}, "ground_state": {"method": "r²SCAN+rVV10", "program": "our DFT code", "energy_above_hull_meV_per_atom": 0, "magnetic_order": "none"}, "notes_on_the_results": {"notes": ["The remaining notes are on the crystal's structure and ground state.", "At its size, the gap in r²SCAN+rVV10 is typically 20 to 40% too narrow, by our tests, and can be under half the real one."]}, "run_times": {"this_property": ["Our DFT code, r²SCAN+rVV10 single point with Bader charges (6 atoms, 243 k-points): 18 s on 4 vCPUs (Intel Xeon)."]}}